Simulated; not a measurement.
{"material": "Sb(0001) on MgWO₄(−111) (wolframite structure)", "family": "metal films on oxides and halides", "design": {"metal": "Sb(0001)", "substrate": "MgWO4(-111)"}, "interface": "Sb(0001) on MgWO₄(−111) (wolframite structure)", "metal_structure": "α-arsenic", "model": "A clean film on a clean face, at 0 K. It is strained to a common cell with at least six of its atoms to a layer, and never to a smaller one or a multiple of that, even where the two lattices match, so it usually meets the face at many different sites. The work of adhesion is the work to part them, or twice the metal's surface energy if that is less. The contact angle follows from it by the Young–Dupré equation.", "method": "r²SCAN+rVV10 with PAW at 450 eV, in the DFT code. The learned potential PET-MAD searched for the face's reconstruction and the film's placing, and DFT relaxed the lowest that it found, with the ceramic's lower half held and the film's outer layers rigid. There is no dipole correction. Each material's crystal and surface energy, and an insulator's band edges, were calculated once beforehand, and aren't among this design's timed runs.", "check_against_measurements": {"summary": "The work of adhesion was compared with published wetting, mostly read at second hand (Harding 1970, Ogino 1973, Li 1992, Gladkikh 2015, and others). Nearly all is of liquid drops, whose works were divided by 0.78, the median ratio of the liquids' measured tensions to the calculated surface energies. On 46 pairs, changes were 0.73 J/m² off, against 0.84 for predicting none, but changes of substrate alone were no better than predicting none, and Fe, Co and Ni on silica came out about 1 J/m² too low. So the least change is supported only for a change of metal. A single contact angle, fitted to all pairs, does better, at 0.60. Pairs that reacted in the laboratory were left out, though some are allowed here, such as Ti on MgO. The angle was not scored, and the height and the barrier are unchecked. Three pairs that were found later, on Y₂O₃ and BaTiO₃, were missed by 0.4 to 0.6 J/m², and leave those figures nearly as they are. Only 16 of the listed crystals were compared, so the rest are unchecked, as are films of Sb, Bi and compounds.", "properties": {"work of adhesion": {"bar": "missed, with an error in a change of 0.73 J/m² where at most 0.45 was allowed, and 73% of signs right where 80% were needed", "least_change_taken_as_resolved": "0.8 J/m²"}}, "failed": {"a work of adhesion's change between two substrates": "an error in a change of 0.68 J/m², against a bar of 0.45 and 0.60 for predicting no change"}}, "warnings": ["To fit the cell, the film is strained by over 7% in one direction, far more than a thick film would hold. The work to part is that strained film's, while the metal's surface energy, which sets the contact angle and caps the work of adhesion, is the unstrained one.", "A barrier below about 1 eV may be no barrier at all, since r²SCAN's Fermi level stops near its own conduction edge, which lies up to 0.8 eV below HSE06's.", "There is no Hubbard U, and no spin unless the metal is a magnet, so electrons that pass to the oxide's cations are poorly described."], "work_of_adhesion_J_per_m2": 0.28, "work_to_part_J_per_m2": 0.28, "work_to_part_before_sides_relax_J_per_m2": 0.3, "work_to_part_by_PET_MAD_J_per_m2": 0.1, "given_back_as_sides_relax_J_per_m2": {"film": 0.01, "ceramic": 0.01}, "contact_angle_degrees": 95, "metal_surface_energy_J_per_m2": 0.3, "ceramic_surface_energy_mean_of_both_faces_J_per_m2": 1.1, "first_layer_above_highest_ceramic_atom_angstrom": 2.35, "first_layer_to_nearest_ceramic_atom": {"Sb–O": {"least_angstrom": 2.82, "mean_angstrom": 3.23, "film_atoms": 8, "film_atoms_near_the_least": 2, "near_means_within_angstrom": 0.35}, "Sb–Mg": {"least_angstrom": 3.41, "mean_angstrom": 4.12, "film_atoms": 8, "film_atoms_near_the_least": 2, "near_means_within_angstrom": 0.35}, "Sb–W": {"least_angstrom": 3.83, "mean_angstrom": 4.25, "film_atoms": 8, "film_atoms_near_the_least": 4, "near_means_within_angstrom": 0.35}}, "in_the_top_angstrom_of_a_cell_of_the_bare_face": "5 O and 1 Mg", "area_angstrom2": 133.7, "film_principal_strains": [0.0731, -0.0399], "angle_as_laid_between_film_shortest_in_plane_bond_and_face_shortest_repeat_degrees": 21.2, "k_mesh": [4, 2, 1], "electron_barrier_with_HSE06_edges_eV": 0.82, "ceramic_HSE06_gap_on_its_mesh_eV": 4.88, "barrier_range_over_the_middle_atoms_eV": 1.15, "barrier_definition": "The bulk's HSE06 conduction edge, lined up on the electrostatic potential at the slab's middle atoms, less the slab's r²SCAN+rVV10 Fermi level. The range is the span of those atoms' line-ups. That span is between single sites of a thin, relaxed slab, and isn't the mean's error. In 173 test designs the innermost atoms alone moved the mean by at most about 0.25 eV.", "bulk_HSE06_and_r2SCAN_edges_seconds_on_16_CPUs": 31, "crystals": ["MgWO₄ is indexed in P2/c, with a = 4.668 Å, b = 5.663 Å, c = 4.911 Å, β = 90.5°, as DFT relaxed it. It started from the Crystallography Open Database's entry 9013903, which PET-MAD relaxed first.", "Sb is indexed in R-3m, with a = 4.328 Å, c = 11.344 Å, as DFT relaxed it. It started from the Crystallography Open Database's entry 9009655, which PET-MAD relaxed first."], "structure_relaxed_by_PET_MAD": {"cell_angstrom": [[3.202, 6.604, 0.0], [-17.041, 6.604, 0.0], [0.0, 0.0, 31.173]], "elements": ["O", "O", "O", "O", "O", "O", "O", "O", "O", "Mg", "Mg", "Mg", "W", "W", "W", "O", "O", "O", "O", "O", "O", "W", "W", "W", "Mg", "Mg", "Mg", "O", "O", "O", "O", "O", "O", "O", "O", "O", "O", "O", "O", "O", "O", "O", "O", "O", "O", "Mg", "Mg", "Mg", "W", "W", "W", "O", "O", "O", "O", "O", "O", "W", "W", "W", "Mg", "Mg", "Mg", "O", "O", "O", "O", "O", "O", "O", "O", "O", "O", "O", "O", "O", "O", "O", "O", "O", "O", "Mg", "Mg", "Mg", "W", "W", "W", "O", "O", "O", "O", "O", "O", "W", "W", "W", "Mg", "Mg", "Mg", "O", "O", "O", "O", "O", "O", "O", "O", "O", "Sb", "Sb", "Sb", "Sb", "Sb", "Sb", "Sb", "Sb", "Sb", "Sb", "Sb", "Sb", "Sb", "Sb", "Sb", "Sb", "Sb", "Sb", "Sb", "Sb", "Sb", "Sb", "Sb", "Sb", "Sb", "Sb", "Sb", "Sb", "Sb", "Sb", "Sb", "Sb", "Sb", "Sb", "Sb", "Sb", "Sb", "Sb", "Sb", "Sb", "Sb", "Sb", "Sb", "Sb", "Sb", "Sb", "Sb", "Sb"], "positions_angstrom": [[-4.333, 5.964, 5.558], [2.415, 5.964, 5.558], [-11.081, 5.964, 5.558], [-8.524, 5.843, 5.5], [-1.776, 5.843, 5.5], [-12.07, 12.447, 5.5], [-6.114, 7.992, 5.835], [-2.568, 1.388, 5.835], [-12.862, 7.992, 5.835], [-8.046, 7.885, 6.33], [-1.298, 7.885, 6.33], [-14.794, 7.885, 6.33], [-9.561, 4.795, 6.505], [-2.814, 4.795, 6.505], [-13.107, 11.399, 6.505], [-3.288, 8.4, 6.384], [0.258, 1.796, 6.384], [-10.036, 8.4, 6.384], [-7.716, 10.109, 6.311], [-4.17, 3.505, 6.311], [-14.464, 10.109, 6.311], [-4.747, 7.306, 6.677], [-1.201, 0.702, 6.677], [-11.494, 7.306, 6.677], [-6.141, 3.83, 6.902], [0.606, 3.83, 6.902], [-9.687, 10.434, 6.902], [-8.216, 3.82, 7.237], [-1.468, 3.82, 7.237], [-11.762, 10.424, 7.237], [-6.013, 5.784, 7.54], [0.734, 5.784, 7.54], [-12.761, 5.784, 7.54], [-10.007, 5.909, 7.842], [-3.259, 5.909, 7.842], [-13.553, 12.513, 7.842], [-7.768, 7.702, 8.379], [-1.02, 7.702, 8.379], [-14.516, 7.702, 8.379], [-5.078, 7.808, 8.526], [-1.533, 1.204, 8.526], [-11.826, 7.808, 8.526], [-5.964, 3.157, 8.833], [0.784, 3.157, 8.833], [-9.509, 9.761, 8.833], [-7.978, 3.1, 9.286], [-1.23, 3.1, 9.286], [-11.524, 9.704, 9.286], [-6.377, 6.345, 9.321], [0.371, 6.345, 9.321], [-13.125, 6.345, 9.321], [-6.79, 10.131, 9.45], [-3.245, 3.527, 9.45], [-13.538, 10.131, 9.45], [-7.736, 5.211, 9.581], [-0.989, 5.211, 9.581], [-11.282, 11.815, 9.581], [-8.15, 8.985, 9.719], [-4.606, 2.384, 9.719], [-14.898, 8.988, 9.719], [-9.737, 5.671, 9.823], [-2.993, 5.674, 9.826], [-13.286, 12.286, 9.823], [-5.032, 5.596, 10.251], [1.715, 5.602, 10.257], [-11.777, 5.598, 10.25], [-9.482, 7.559, 10.547], [-2.72, 7.565, 10.556], [-16.237, 7.575, 10.553], [-6.79, 7.631, 10.672], [-0.045, 7.636, 10.657], [-13.548, 7.629, 10.665], [-4.574, 9.43, 11.256], [-1.102, 2.804, 11.312], [-11.391, 9.399, 11.284], [-8.515, 9.571, 11.504], [-4.959, 2.976, 11.517], [-15.256, 9.579, 11.512], [-9.5, 4.984, 11.811], [-2.753, 5.0, 11.799], [-13.047, 11.599, 11.792], [-4.807, 4.915, 12.146], [1.97, 4.897, 12.147], [-11.537, 4.892, 12.133], [-3.034, 8.069, 12.395], [0.487, 1.473, 12.391], [-9.81, 8.057, 12.379], [-6.783, 5.271, 12.735], [0.008, 5.284, 12.697], [-10.297, 11.877, 12.686], [-4.496, 6.975, 12.713], [2.239, 6.977, 12.734], [-11.264, 6.964, 12.722], [-8.164, 4.01, 12.56], [-1.403, 4.076, 12.584], [-11.697, 10.658, 12.561], [-6.515, 7.336, 12.667], [0.238, 7.275, 12.589], [-13.273, 7.268, 12.619], [-8.428, 7.383, 13.229], [-1.638, 7.393, 13.228], [-15.163, 7.378, 13.214], [-5.968, 9.736, 13.713], [-2.332, 3.431, 13.915], [-12.633, 9.973, 13.87], [-6.624, 2.817, 13.513], [0.139, 2.838, 13.506], [-10.162, 9.436, 13.476], [-5.525, 7.597, 16.514], [-1.757, 10.076, 16.493], [-9.768, 9.244, 16.545], [-6.041, 11.738, 16.549], [-14.077, 10.938, 16.526], [-10.281, 13.402, 16.536], [-18.272, 12.54, 16.554], [-14.59, 15.011, 16.524], [-3.4, 11.966, 17.99], [-2.879, 7.86, 17.975], [-7.671, 13.638, 18.032], [-7.136, 9.499, 17.997], [-11.953, 15.289, 17.977], [-11.424, 11.167, 17.972], [-16.201, 16.922, 17.996], [-15.685, 12.811, 18.055], [-4.722, 9.723, 20.381], [-4.193, 5.596, 20.381], [-8.983, 11.374, 20.381], [-8.454, 7.246, 20.381], [-13.243, 13.025, 20.381], [-12.714, 8.898, 20.381], [-17.504, 14.676, 20.381], [-16.974, 10.548, 20.381], [-5.79, 7.522, 21.891], [-2.059, 9.998, 21.891], [-10.05, 9.173, 21.891], [-6.319, 11.649, 21.891], [-14.31, 10.824, 21.891], [-10.579, 13.3, 21.891], [-18.571, 12.475, 21.891], [-14.84, 14.951, 21.891], [-3.655, 11.924, 24.162], [-3.126, 7.797, 24.162], [-7.916, 13.575, 24.162], [-7.386, 9.448, 24.162], [-12.176, 15.226, 24.162], [-11.647, 11.099, 24.162], [-16.436, 16.877, 24.162], [-15.907, 12.75, 24.162], [-4.722, 9.723, 25.673], [-4.193, 5.596, 25.673], [-8.983, 11.374, 25.673], [-8.454, 7.246, 25.673], [-13.243, 13.025, 25.673], [-12.714, 8.898, 25.673], [-17.504, 14.676, 25.673], [-16.974, 10.548, 25.673]]}, "structure_relaxed_by_DFT": {"cell_angstrom": [[3.202, 6.604, 0.0], [-17.041, 6.604, 0.0], [0.0, 0.0, 31.173]], "elements": ["O", "O", "O", "O", "O", "O", "O", "O", "O", "Mg", "Mg", "Mg", "W", "W", "W", "O", "O", "O", "O", "O", "O", "W", "W", "W", "Mg", "Mg", "Mg", "O", "O", "O", "O", "O", "O", "O", "O", "O", "O", "O", "O", "O", "O", "O", "O", "O", "O", "Mg", "Mg", "Mg", "W", "W", "W", "O", "O", "O", "O", "O", "O", "W", "W", "W", "Mg", "Mg", "Mg", "O", "O", "O", "O", "O", "O", "O", "O", "O", "O", "O", "O", "O", "O", "O", "O", "O", "O", "Mg", "Mg", "Mg", "W", "W", "W", "O", "O", "O", "O", "O", "O", "W", "W", "W", "Mg", "Mg", "Mg", "O", "O", "O", "O", "O", "O", "O", "O", "O", "Sb", "Sb", "Sb", "Sb", "Sb", "Sb", "Sb", "Sb", "Sb", "Sb", "Sb", "Sb", "Sb", "Sb", "Sb", "Sb", "Sb", "Sb", "Sb", "Sb", "Sb", "Sb", "Sb", "Sb", "Sb", "Sb", "Sb", "Sb", "Sb", "Sb", "Sb", "Sb", "Sb", "Sb", "Sb", "Sb", "Sb", "Sb", "Sb", "Sb", "Sb", "Sb", "Sb", "Sb", "Sb", "Sb", "Sb", "Sb"], "positions_angstrom": [[-4.333, 5.964, 5.558], [2.415, 5.964, 5.558], [-11.081, 5.964, 5.558], [-8.524, 5.843, 5.5], [-1.776, 5.843, 5.5], [-12.07, 12.447, 5.5], [-6.114, 7.992, 5.835], [-2.568, 1.388, 5.835], [-12.862, 7.992, 5.835], [-8.046, 7.885, 6.33], [-1.298, 7.885, 6.33], [-14.794, 7.885, 6.33], [-9.561, 4.795, 6.505], [-2.814, 4.795, 6.505], [-13.107, 11.399, 6.505], [-3.288, 8.4, 6.384], [0.258, 1.796, 6.384], [-10.036, 8.4, 6.384], [-7.716, 10.109, 6.311], [-4.17, 3.505, 6.311], [-14.464, 10.109, 6.311], [-4.747, 7.306, 6.677], [-1.201, 0.702, 6.677], [-11.494, 7.306, 6.677], [-6.141, 3.83, 6.902], [0.606, 3.83, 6.902], [-9.687, 10.434, 6.902], [-8.216, 3.82, 7.237], [-1.468, 3.82, 7.237], [-11.762, 10.424, 7.237], [-6.013, 5.784, 7.54], [0.734, 5.784, 7.54], [-12.761, 5.784, 7.54], [-10.007, 5.909, 7.842], [-3.259, 5.909, 7.842], [-13.553, 12.513, 7.842], [-7.768, 7.702, 8.379], [-1.02, 7.702, 8.379], [-14.516, 7.702, 8.379], [-5.078, 7.808, 8.526], [-1.533, 1.204, 8.526], [-11.826, 7.808, 8.526], [-5.964, 3.157, 8.833], [0.784, 3.157, 8.833], [-9.509, 9.761, 8.833], [-7.978, 3.1, 9.286], [-1.23, 3.1, 9.286], [-11.524, 9.704, 9.286], [-6.377, 6.345, 9.321], [0.371, 6.345, 9.321], [-13.125, 6.345, 9.321], [-6.79, 10.131, 9.45], [-3.245, 3.527, 9.45], [-13.538, 10.131, 9.45], [-7.736, 5.211, 9.581], [-0.989, 5.211, 9.581], [-11.282, 11.815, 9.581], [-8.152, 8.98, 9.719], [-4.61, 2.383, 9.724], [-14.9, 8.982, 9.72], [-9.744, 5.639, 9.839], [-2.999, 5.665, 9.844], [-13.292, 12.263, 9.846], [-5.038, 5.578, 10.236], [1.708, 5.59, 10.251], [-11.785, 5.574, 10.236], [-9.466, 7.524, 10.509], [-2.724, 7.56, 10.527], [-16.233, 7.554, 10.519], [-6.776, 7.633, 10.666], [-0.04, 7.638, 10.656], [-13.536, 7.625, 10.67], [-4.512, 9.477, 11.218], [-1.06, 2.826, 11.254], [-11.317, 9.415, 11.196], [-8.537, 9.546, 11.493], [-4.979, 2.973, 11.512], [-15.276, 9.568, 11.491], [-9.534, 4.933, 11.822], [-2.77, 4.966, 11.79], [-13.08, 11.53, 11.815], [-4.854, 4.915, 12.166], [1.926, 4.887, 12.185], [-11.607, 4.88, 12.151], [-3.062, 8.078, 12.367], [0.468, 1.478, 12.35], [-9.813, 8.019, 12.339], [-6.834, 5.241, 12.746], [-0.032, 5.296, 12.696], [-10.379, 11.834, 12.714], [-4.49, 6.954, 12.646], [2.223, 6.988, 12.68], [-11.265, 6.934, 12.662], [-8.205, 3.952, 12.573], [-1.415, 4.037, 12.566], [-11.734, 10.543, 12.531], [-6.508, 7.434, 12.752], [0.22, 7.311, 12.636], [-13.274, 7.364, 12.755], [-8.462, 7.352, 13.223], [-1.675, 7.416, 13.21], [-15.221, 7.361, 13.19], [-6.089, 9.453, 13.485], [-2.396, 3.225, 13.775], [-12.744, 9.534, 13.592], [-6.718, 2.781, 13.531], [0.13, 2.854, 13.469], [-10.212, 9.388, 13.445], [-5.48, 7.572, 16.105], [-1.692, 10.106, 16.069], [-9.637, 9.28, 16.207], [-5.949, 11.738, 16.094], [-14.089, 10.981, 16.077], [-10.196, 13.406, 16.113], [-18.248, 12.499, 16.163], [-14.612, 14.97, 16.18], [-3.33, 11.959, 17.602], [-2.816, 7.865, 17.535], [-7.561, 13.636, 17.614], [-6.988, 9.521, 17.626], [-11.882, 15.296, 17.527], [-11.358, 11.192, 17.56], [-16.179, 16.911, 17.65], [-15.667, 12.774, 17.707], [-4.708, 9.732, 19.924], [-4.179, 5.604, 19.924], [-8.968, 11.382, 19.924], [-8.439, 7.255, 19.924], [-13.229, 13.034, 19.924], [-12.7, 8.906, 19.924], [-17.489, 14.684, 19.924], [-16.96, 10.557, 19.924], [-5.775, 7.53, 21.434], [-2.044, 10.007, 21.434], [-10.036, 9.181, 21.434], [-6.305, 11.658, 21.434], [-14.296, 10.832, 21.434], [-10.565, 13.309, 21.434], [-18.556, 12.483, 21.434], [-14.825, 14.96, 21.434], [-3.641, 11.933, 23.706], [-3.112, 7.805, 23.706], [-7.901, 13.584, 23.706], [-7.372, 9.456, 23.706], [-12.161, 15.235, 23.706], [-11.632, 11.107, 23.706], [-16.422, 16.886, 23.706], [-15.893, 12.758, 23.706], [-4.708, 9.732, 25.216], [-4.179, 5.604, 25.216], [-8.968, 11.382, 25.216], [-8.439, 7.255, 25.216], [-13.229, 13.034, 25.216], [-12.7, 8.906, 25.216], [-17.489, 14.684, 25.216], [-16.96, 10.557, 25.216]]}, "notes_on_the_results": {"warnings": ["The ceramic's top, from which the height is taken, is at its highest O, and 0.24 Å above the bare face's. Of the atoms in its outer 1 Å, 1 of 15 O has risen by 0.24 Å. The rest have kept their heights within 0.1 Å."]}, "run_times": ["search of a film's placings with PET-MAD (156 atoms): 165 s on 16 vCPUs (AMD EPYC).", "r²SCAN+rVV10 relaxation of a slab, 5 runs (48 to 156 atoms): 70 to 1,671 s each on 16 vCPUs (AMD EPYC).", "r²SCAN+rVV10 levels of a slab (156 atoms): 158 s on 16 vCPUs (AMD EPYC)."]}